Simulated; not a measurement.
{"material": "amorphous Si₇₈Al₂₂ oxynitride with 33% N", "family": "silicate glasses and oxynitrides", "design": {"base": "Si", "second": "Al", "second_percent": 22, "third": null, "third_percent": 0, "fourth": null, "fourth_percent": 0, "nitrogen": 33}, "nominal_atomic_percent": {"Al": 8.39, "N": 20.42, "O": 41.45, "Si": 29.74}, "method": "The learned potential PET-MAD-S 1.6 cooled 6 melts of about 100 atoms (starting temperature 3800 to 4300 K) at 84 to 95 K/ps, with its pressure corrected to DFT's, to 45% of their starting temperature, and then to 300 K in a few ps. r²SCAN+rVV10 then relaxed each glass's atoms and volume at 0 K. Springs kept the hot anions from pairing. So fast a quench leaves more disorder than a real glass has, and the composition may really crystallise or unmix. VASP then calculated the cells in r²SCAN+rVV10 at one k-point, without spin. A cell counts as relaxed if no force is over 0.15 eV/Å. A learned potential proposes how the ions follow a strain or a field, and directions in which it slides are pinned. That can leave one cell's modulus a fifth too high. The moduli are Voigt's averages, an upper bound. Neighbours are counted within 1.32 times the cation's usual distance to its three nearest anions, and their means are over the cations. The mean bond length averages each kind of bond's median. The formation energy is from the elements' crystals and molecules, whose runs had their own cutoff and k-meshes, with no correction. The electrons' responses are plain r²SCAN's. The spectrum is of independent electrons on a finer mesh, with the empty bands raised by HSE06's shift. Tauc's line is fitted where α is 30,000 to 200,000 per cm, and no gap is given where it ends well below the cells' lowest transitions. The index is at 633 nm, from ε∞ in a finite field, with that spectrum's dispersion.", "check_against_measurements": {"summary": "Against measurements on dense films and bulk glasses of oxides and oxynitrides, this method's mean error, and its root-mean-square error in a change, were: density 1% low and 5% (45 cases); Young's modulus 18% low and 21% (29 cases); index 1% high and 3% (34 cases); dielectric constant κ 3% low and 37% (76 cases); Tauc gap 13% low and 23% (31 cases, and 1 with no value). Over amorphous materials of all sorts, they were 1% high and 2% for 50 bond lengths, and 1% high and 13% for 53 coordination numbers. No formation energy or thermal conductivity was compared.", "properties": {"density": {"bar": "met", "least_change_taken_as_resolved": "12%"}, "Young's modulus": {"bar": "missed, with an error in a change of 21% (23% among films), against a bar of 11% and 64% for predicting no change", "least_change_taken_as_resolved": "26%"}, "refractive index": {"bar": "missed, with an error in a change of 4.1% among films, against a bar of 3.5% and 19% for predicting no change", "least_change_taken_as_resolved": "7%"}, "dielectric constant κ": {"bar": "missed, with an error in a change of 37% (45% among films), against a bar of 15% and 90% for predicting no change", "least_change_taken_as_resolved": "57%"}, "Tauc gap": {"bar": "missed, with an error in a change of 23%, against a bar of 9% and 39% for predicting no change", "least_change_taken_as_resolved": "26%"}, "mean bond length": {"bar": "missed, with an error in a change of 2.7% among films, against a bar of 2% and 22% for predicting no change", "least_change_taken_as_resolved": "4%"}, "mean coordination number": {"bar": "missed, with an error in a change of 13% (15% among films), against a bar of 10% and 69% for predicting no change", "least_change_taken_as_resolved": "17%"}}}, "density_g_per_cm3": {"mean": 2.704, "standard_error": 0.053, "cells": 6}, "youngs_modulus_gpa": {"mean": 129.36, "standard_error": 10.335, "cells": 6}, "refractive_index": {"mean": 1.703, "standard_error": 0.019, "cells": 4}, "static_dielectric_constant": {"mean": 6.262, "standard_error": 0.286, "cells": 4}, "tauc_gap_ev": {"mean": 5.427, "standard_error": 0.264, "cells": 4}, "mean_coordination": {"mean": 4.044, "standard_error": 0.038, "cells": 6}, "mean_bond_length_angstrom": {"mean": 1.707, "standard_error": 0.007, "cells": 6}, "formation_energy_ev_per_atom": {"mean": -2.279, "standard_error": 0.006, "cells": 6}, "reuss_lower_bound_on_youngs_modulus_gpa": 115.937, "neighbours": {"Al": {"N": {"number": 1.58, "median_distance_angstrom": 1.889}, "O": {"number": 2.58, "median_distance_angstrom": 1.801}}, "N": {"Al": {"number": 0.648, "median_distance_angstrom": 1.889}, "Si": {"number": 2.418, "median_distance_angstrom": 1.726}}, "O": {"Al": {"number": 0.52, "median_distance_angstrom": 1.801}, "Si": {"number": 1.69, "median_distance_angstrom": 1.63}}, "Si": {"N": {"number": 1.657, "median_distance_angstrom": 1.726}, "O": {"number": 2.354, "median_distance_angstrom": 1.63}}}, "spectrum": {"note": "Near and below the gap it includes the defect states that so fast a quench leaves.", "photon_energy_ev": [4.4, 4.9, 5.4, 5.9, 6.4, 6.9, 7.4, 7.9, 8.4], "epsilon_2": [0.007, 0.016, 0.035, 0.099, 0.217, 0.476, 0.704, 1.036, 1.436]}, "notes_on_the_results": {"remarks": ["HSE06's highest filled and lowest empty levels at Γ, which may be a defect's, lie 3.99, 5.15, 4.38, 5.24 eV apart in the cells. It puts the six levels on each side of the gap 0.97 eV further apart, on average, than r²SCAN does.", "Tauc's line is fitted to the cells' mean r²SCAN spectrum of independent electrons, raised by that much, where α is 30,000 to 200,000 cm⁻¹. α first reaches 10,000 cm⁻¹ at 5.75 eV and 100,000 cm⁻¹ at 7.15 eV.", "The cells' own indices are 1.741, 1.731, 1.669, 1.668, and those cells' mean density is 2.706 g/cm³."]}, "run_times": ["melt and quench on the learned potential PET-MAD-S 1.6 (with VASP's single points, to correct its pressure), 6 runs (97 to 102 atoms): 6,674 to 8,398 s each on 4 vCPUs (AMD EPYC).", "r²SCAN+rVV10 relaxation in VASP, 6 runs (97 to 102 atoms): 180 to 763 s each on 16 vCPUs (AMD EPYC, Intel Xeon).", "r²SCAN response to a field in VASP, 4 runs (97 to 102 atoms): 345 to 1,116 s each on 16 vCPUs (AMD EPYC, Intel Xeon).", "r²SCAN+rVV10 force constants in VASP, 4 runs (97 to 102 atoms): 341 to 834 s each on 16 vCPUs (AMD EPYC, Intel Xeon).", "r²SCAN+rVV10 elastic constants in VASP, 6 runs (97 to 102 atoms): 628 to 1,330 s each on 16 vCPUs (AMD EPYC, Intel Xeon).", "HSE06 levels in VASP, 4 runs (97 to 102 atoms): 72 to 111 s each on 16 vCPUs (AMD EPYC, Intel Xeon).", "r²SCAN optical spectrum in VASP, 4 runs (97 to 102 atoms): 304 to 454 s each on 16 vCPUs (AMD EPYC, Intel Xeon)."]}